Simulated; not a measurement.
{"formula": "InAs", "space_group": "F-43m", "property": "point defect", "of": {"defect": "Ta on In's site"}, "method": {"name": "DD-RSH-CAM supercell at one k-point, with the atoms relaxed from where r²SCAN+rVV10 left them after a search in PBEsol, and corrected for its size, with r²SCAN+rVV10's changes of energy in a larger supercell of 128 atoms", "program": "VASP 6.6.1, with our DFT code for the band gap and the permittivities, our DFT code for the step to the valence-band top, and pydefect 0.10.1 for the correction", "known_error": "Only four levels of V to Ni in semiconductors were checked, which were 0.5 eV from measured ones on average and up to 1.2; those tests had no larger supercell, no relaxation in the hybrid and no 4d or 5d guest. This method failed a later check on impurities in Ge, which was that check's only host with a gap under 1 eV. It missed 3 of 7 measured levels, and we allowed at most a fifth. With each missed one put at a band edge, it was off by 30% of the gap on average, and a guess of mid-gap by 38%. That leaves out 23 more, which it hadn't settled or hadn't been run for. Any check of this hybrid's levels against measurement, here or in the notes, used r²SCAN's step from the supercell's highest filled level to the valence-band top. None was repeated with the hybrid's own step, which is used here. That step is calculated in our DFT code, and is taken to be the same in VASP."}, "notes": ["Those differ slightly, which adds to the error of any difference between the runs, and can by itself fail a check.", "Charges from +2 to −4 were calculated, in a supercell of 54 atoms whose images lie 12.9 Å apart. There, at one mean-value k-point, away from Γ, VASP relaxed 28 defect structures with PBEsol, and then, with r²SCAN+rVV10, the best at each charge that the defect held. A relaxation stops, often at its first step in the second functional, once it is predicted to gain under 4 meV more in the first or 8 meV in the second, and that gain is counted. One that runs out of steps may have up to 50 meV left. The size correction (after Kumagai and Oba) uses a static permittivity of 14.9, from our DFT code's perturbation theory with r²SCAN. That functional gives this crystal a direct gap of only 0.15 eV, so the permittivity is a rough one, from a coarse k-mesh that avoids the points of high symmetry.", "Where Ta has a partly filled d or f shell, its levels are less sure, since its starting structures and spins come from semilocal functionals, and a hybrid too can misplace such a shell.", "Each charge's spin was chosen at a k-point that splits degenerate levels, and in PBEsol unless another came close there, so a higher one may be the true one. Only the nearest neighbours are listed, so longer bonds may be left out.", "Spin–orbit coupling is left out, though it is strong in the 5d shell of Ta, so any level or spin that involves that shell is less sure."], "caution": "Some of these results are doubtful; see the notes after them.", "values": {"host_band_gap_eV": 0.47, "stable_charges": [2, 1, 0], "further_charges_may_be_stable": true, "transition_levels": [{"charges": "+2/+1", "above_valence_band_eV": 0.34, "below_conduction_band_eV": 0.13}, {"charges": "+1/0", "above_valence_band_eV": null, "below_conduction_band_eV": null}]}, "structure": {"cell": {"a": 6.082}, "sites": [["In", "4a", 0, 0, 0], ["As", "4c", 0.25, 0.25, 0.25]], "relaxed_in": "r²SCAN+rVV10", "starting_structure": "a measured one from the Crystallography Open Database"}, "ground_state": {"method": "r²SCAN+rVV10", "program": "our DFT code", "energy_above_hull_meV_per_atom": 0, "magnetic_order": "none"}, "notes_on_the_results": {"notes": ["VASP then relaxed the perfect cell and eight of the defect's structures in DD-RSH-CAM, on the same lattice but without dispersion forces. The perfect cell's atoms hardly moved. The valence-band top is the perfect cell's highest level, moved by DD-RSH-CAM's own step from its k-point to the true top, and the gap of 0.5 eV is DD-RSH-CAM's by our DFT code. The step from the perfect cell's highest filled level to the valence-band top is 0.14 eV, by two DD-RSH-CAM runs in our DFT code on r²SCAN+rVV10's structures: the perfect supercell at its one k-point, and the crystal's own cell on a k-mesh. Having only one k-point shifts that level, usually downwards through the exact exchange, and counting the step from it cancels that error. DD-RSH-CAM's share of exact exchange falls from 100% at short range to 7% at long range, which is the inverse of the crystal's electronic permittivity, and is half way between at 0.4 Å.", "With r²SCAN+rVV10, VASP also relaxed the states that are stable or nearly so in a larger supercell, of 128 atoms whose images lie 17.2 Å apart, and corrected them likewise. That changed their energies by −0.03 eV at +2, 0.00 eV at +1 and +0.01 eV at 0. DD-RSH-CAM wasn't run in that cell, and its energies at those charges are given the same changes.", "As the Fermi level rises through the gap, the defect's charge goes from +2 to +1, then 0. (+2/+1) lies 0.34 eV above the valence-band top and 0.13 eV below the conduction-band bottom. (+1/0) isn't settled: at a charge of 0, a further electron may well be held like the one before it, but this method can't show by how much. It isn't known whether the defect can turn negative.", "Counting from the valence-band top, the study from r²SCAN+rVV10's energies, in HSE06's gap of 0.4 eV, has (+2/+1) at 0.36 eV; (+1/0) not settled. That puts (+2/+1) 0.07 eV below HSE06's conduction-band bottom.", "At a charge of +2, it has 4 As at 2.47 to 2.50 Å, where In had 4 As at 2.63 Å. At a charge of +1, with one unpaired electron and 75% of the atoms' spin on one Ta, it has 4 As at 2.51 Å, where In had 4 As at 2.63 Å.", "The defect's own relaxation in DD-RSH-CAM gained 0.00 eV at +2, 0.01 eV at +1, 0.00 eV at 0, 0.00 eV at −1, 0.01 eV at −2, 0.01 eV at −3 and 0.01 eV at −4.", "These further numbers aren't settled. By DD-RSH-CAM's own states, at +2, +1, 0, −1, −2, −3 and −4, (+1/0) lies 0.16 eV inside the conduction band.", "The functionals r²SCAN+rVV10, HSE06 and DD-RSH-CAM agree that this defect can turn positive (a donor level), and that it is stable at a charge of +2, +1 and 0. A level counts here however deep it is, and needn't dope the crystal. Further charges may be stable in each. The one level that can be compared is (+2/+1): r²SCAN+rVV10, HSE06 and DD-RSH-CAM put it 84%, 77% and 72% of the way up their gaps, and differ by 12% of the gap. Levels that aren't settled in r²SCAN+rVV10, HSE06 or DD-RSH-CAM are left out of this comparison, and the functionals may differ more on those. These results aren't independent: each hybrid starts from r²SCAN+rVV10's structures and spins and tries no other charge, and r²SCAN+rVV10 takes HSE06's band edges.", "The remaining notes are on the crystal's structure and ground state.", "In r²SCAN+rVV10, a gap as narrow as this crystal's is often half the real one, or less."]}, "run_times": {"this_property": ["Our DFT code, r²SCAN DFPT permittivity and Born charges with their ground state (2 atoms, 9×9×9 k-mesh, 14×14×14 k-mesh for the density and further k-points of its own for the field's response): 18 s on 4 vCPUs (Intel Xeon).", "Our DFT code, RPA@r²SCAN dielectric matrix at one q-point with its ground state (2 atoms, 2×2×2 k-mesh, 505 empty bands, 150 eV screening cutoff): 3 s on 4 vCPUs (Intel Xeon).", "Our DFT code, DD-RSH-CAM single point (2 atoms, 7×7×7 k-mesh): 9 s on 16 vCPUs (Intel Xeon).", "Our DFT code, DD-RSH-CAM's screened stand-in single point with band energies, 2 runs (2 atoms, 7×7×7 k-mesh): 13 s (bands at 1 k-point) and 17 s (bands at 2 k-points) on 16 vCPUs (Intel Xeon).", "Our DFT code, r²SCAN single point, 2 runs (2 atoms): 2 s (6×6×6 k-mesh) and 6 s (9×9×9 k-mesh) on 4 vCPUs (AMD EPYC 9R45).", "Our DFT code, r²SCAN single point with band energies, 4 runs (2 atoms, 7×7×7 k-mesh): from 3 s (bands at 2 k-points) to 5 s (bands at 4 k-points) on 4 vCPUs, summing to 16 s.", "Our DFT code, HSE06 single point with band energies, 2 runs (2 atoms, 7×7×7 k-mesh): 5 s (bands at 1 k-point) and 17 s (bands at 2 k-points) on 16 vCPUs (AMD EPYC).", "Our DFT code, r²SCAN DFPT permittivity and Born charges with their ground state (2 atoms, 5×5×5 k-mesh): 16 s on 4 vCPUs (Intel Xeon Platinum 8488C).", "Our DFT code, r²SCAN DFPT Γ-point phonons with their ground state (2 atoms, 5×5×5 k-mesh): 31 s on 4 vCPUs (Intel Xeon Platinum 8259CL).", "pydefect, finite-size charge corrections, 44 runs: 2 to 4 s each on 4 vCPUs, summing to 2.0 min.", "Our DFT code, DD-RSH-CAM single point of the perfect supercell for the step to the valence-band top (54 atoms, 1 k-point): 84 s on 16 vCPUs (Intel Xeon).", "Our DFT code, DD-RSH-CAM single point with band edges for the step to the valence-band top (2 atoms, 392 k-points): 31 s on 16 vCPUs (Intel Xeon).", "Its runs, timed or not, include those on the perfect crystal, and the semilocal search for the defect's structures."]}}